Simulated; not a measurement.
{"formula": "KN3", "space_group": "I4/mcm", "property": "refractive index and optical absorption", "method": {"name": "r²SCAN by independent particles, moved to HSE06's gap, without excitons, local fields, phonons or spin–orbit coupling", "program": "dft", "known_error": "In our tests on 54 crystals with direct gaps over 1.2 eV, it missed the refractive index measured below the gap by 3% on average, while Abbe numbers were about a quarter too high, and absorption near the edge was often only half the measured."}, "notes": ["Local fields, which are strong in a molecule or a molecular ion, would lower the index most along its bonds, and can halve the birefringence.", "Coordinates of k are in the reciprocal axes of the conventional cell.", "The remaining notes are on the crystal's structure and ground state.", "r²SCAN makes azides too stable beside N₂. So an azide can seem stable though the real one would release energy by giving off N₂.", "The gap in r²SCAN is typically 20 to 30% too narrow, by our tests."], "structure": {"cell": {"a": 6.101, "c": 7.018}, "sites": [["K", "4a", 0, 0, 0.25], ["N", "4d", 0, 0.5, 0], ["N", "8h", 0.1363, 0.6363, 0]], "relaxed_in": "r²SCAN", "starting_structure": "a measured one from the Crystallography Open Database"}, "values": {"refractive_index_at_long_wavelengths": 1.74, "electronic_permittivity": 3.01, "refractive_index_at_589_nm": 1.77, "refractive_index_at_589_nm_by_polarisation": {"across c": 1.91, "along c": 1.46}, "birefringence_at_long_wavelengths": 0.415, "birefringence_at_589_nm": 0.457, "abbe_number": 28, "onset_of_direct_absorption_at_1_per_μm_eV": 5.88, "onset_above_band_gap_eV": 0.35, "onset_of_direct_absorption_at_10_per_μm_eV": 6.03, "direct_absorption_at_589_nm_per_μm": 0, "efficiency_of_an_ideal_solar_cell_0.5_μm_thick_by_direct_absorption_percent": 0.0}, "measured": ["Measured: electronic permittivity 2.3.", "Measured: size of the birefringence 0.14 (at 589 nm, approximate value)."], "ground_state": {"method": "r²SCAN", "program": "dft", "energy_above_hull_meV_per_atom": 0, "magnetic_order": "none"}, "notes_on_the_results": {"notes": ["Every transition is moved up by 0.85 eV, which makes the least direct gap 5.53 eV, as in HSE06. That is also its band gap.", "The transition across r²SCAN's least direct gap, at the zone-boundary point k = (0, 0, 1), is forbidden or nearly so: its Kane energy 2|p|²/m is under 0.01 eV. The first transition at that point whose mean Kane energy is 1 eV or more lies 0.36 eV higher.", "Direct absorption that is under 1 per μm, but can still matter in a thick piece, begins at the least direct gap of 5.53 eV.", "Some polarisation reaches 1 per μm at 5.87 eV, and at 6.30 eV all of them do, a spread of 0.43 eV. By axis, it is first reached at 5.87 eV across c and 6.30 eV along c.", "Up to 13 eV, the mean ε₂, smoothed, has peaks of 13 at 6.8 eV, 1.3 at 11.0 eV and 2.9 at 12.6 eV.", "The onsets share the error of HSE06's gap. In our tests on crystals other than halides to which it gave 4 to 6 eV, HSE06 missed 14 measured band gaps by 0.4 eV on average, nearly always too narrow, and 28 edges of absorption by as much, either way."]}, "run_times": {"this_property": ["HSE06 single point with band energies (8 atoms, 45 k-points, bands at 5 k-points): 7 s on 16 vCPUs (Intel Xeon 6975P-C).", "r²SCAN single point with independent-particle optics, 2 runs (8 atoms, 5×5×5 k-mesh): 4 s (1 k-point for the optics, 17 empty bands) and 22 s (28 empty bands) on 4 vCPUs (AMD EPYC).", "Together these used 3.6 vCPU-minutes."]}}